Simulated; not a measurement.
{"material": "amorphous SiO₂/largely crystalline HfO₂ with an oxide layer of 75% Sr and 25% Nd", "family": "dipole layers between amorphous silica and largely crystalline hafnia", "design": {"dopant": "Nd", "codopant": "Sr", "share": 75}, "added_cations_1e14_per_cm2": {"Nd": 1.81, "Sr": 5.44}, "method": "Learned potentials made this structure. NEP89 quenched the two films, and PET-MAD relaxed them, and then, with every mass set to 25 u, melted the middle of the stack at 5000 K, held it at 3200 K for 4.5 ps, cooled it to 1400 K in 9 ps and then to 100 K, and relaxed it. r²SCAN in our DFT code at 500 eV (PAW, Γ point, dipole correction) then relaxed it for up to 12 steps, towards 0.12 eV/Å. Atoms tagged 0 stayed where the potentials put them, and those tagged 2 moved as one body. The undoped stacks' and crystalline oxides' values were calculated beforehand in our DFT code, with the same PAW files. A threshold shift is the vacuum step of a blank, which is the same stack with a layer of HfO₂, less this stack's. The learned potential is poor for open 4f shells, so it melted La in place of Nd, and only the DFT relaxation tells the two apart. There Nd is trivalent, with its 4f electrons held in the core, so their levels are left out of the gap.", "check_against_measurements": "This method missed its check: for six elements, differences between mean shifts were 0.32 V off, where 0.25 was allowed and predicting no change gives 0.44. That supports a large change's direction, and not its size. The other quantities are unchecked. No measured shift was compared for Nd. Measured with Sr alone, in other stacks: the most negative of five caps of unknown dose (Kirsch et al., Applied Physics Letters, 2008), whose shifts were 0.25 to 0.6 V in size (Sivasubramani et al., VLSI Symposium 2007).", "limits": "There is no silicon channel, gate metal or fixed charge, and the layer was put at the interface by hand. The potentials have no explicit long-range electrostatics. PET-MAD's energies favour large dipoles more than r²SCAN's do, so it probably exaggerates differences between layers. The slab's free faces can set its gap. The melt's height is fixed by an assumed volume for each oxide, which the added thickness mostly repeats.", "note": "This is one small glass. Its step scatters from glass to glass by 0.6 to 1.2 V, depending on the layer, so only the mean of many is a prediction. A state's shares are as our DFT code divides it among the atoms, and another division would give other shares.", "caution": "Some of these results are doubtful; see the notes after them.", "zero_of_the_shifts": "The blank only adds HfO₂ to HfO₂, which should shift nothing, yet its vacuum step lies 0.26 ± 0.05 V from that of the stack with no layer, for an unknown cause. So the zero of these shifts is unsure by about that much, and those from the blank were mostly more negative than the measured ones.", "threshold_shift_of_all_cells_V": {"mean": -0.955, "standard_error": 0.083, "cells": 128, "mean_from_the_stack_with_no_layer": -0.69}, "r2SCAN": {"vacuum_step_hafnia_less_silica_eV": 0.316, "slab_gap_eV": 3.438, "highest_filled_state_shares": {"O": 0.93, "Si": 0.0, "Hf": 0.02, "Sr": 0.02, "Nd": 0.02}, "lowest_empty_state_shares": {"O": 0.65, "Si": 0.15, "Hf": 0.05, "Sr": 0.11, "Nd": 0.05}, "threshold_shift_V": -2.212, "largest_force_left_eV_per_angstrom": 0.092, "dopants": {"Nd": {"effective_coordination_number": 4.59, "oxygen_bond_angstrom": 2.316, "share_of_its_oxygens_on_Si": 0.33, "share_of_its_oxygens_on_Hf": 0.56}, "Sr": {"effective_coordination_number": 5.24, "oxygen_bond_angstrom": 2.495, "share_of_its_oxygens_on_Si": 0.38, "share_of_its_oxygens_on_Hf": 0.58}}, "Si_O_Si_bridges": 45, "oxygens_on_one_Si": 6, "O_O_bonds": 0}, "structure_from_the_learned_potentials": {"cell_angstrom": [10.5, 10.5, 29.0], "elements": "O O O O Si Si O Si Si Si Si O O Si O O O O Si O O O Si O O O Si Si O Si Si Si Si O O O O Si O O O Si O Si O O O O Si O O O O O O Si Si O Si O O O O O Si O O O O Si O O Hf O O O O O O O O O O O O O O Hf O Hf O Hf O O Hf O O O O O Hf Hf O Hf O O O O O Hf O Hf Hf Hf O Hf O Hf O Hf O O O O O O Hf Hf Hf O Hf O O O Hf Hf Hf O O O O Hf Hf O O O Sr O O O Sr O O O Nd Sr Sr O Sr Nd Sr", "tags": "11100110101111110100100100100100010101110111101110000011010011101010010111211112112221122211221212112121222222211222121212121112221211212112111211111111111111111", "positions_angstrom": [[1.907, 2.928, 10.165], [2.123, 5.046, 13.672], [5.212, 5.333, 13.813], [1.158, 9.436, 7.197], [10.282, 9.322, 8.003], [7.51, 7.583, 11.765], [1.009, 5.059, 11.317], [3.871, 9.848, 6.511], [0.792, 4.48, 12.882], [7.702, 5.45, 6.462], [3.992, 0.096, 9.376], [6.363, 7.433, 12.936], [2.674, 6.443, 15.783], [10.311, 8.142, 12.931], [5.737, 0.507, 12.511], [0.854, 0.822, 11.391], [6.388, 6.367, 6.263], [0.885, 8.74, 11.821], [8.786, 3.986, 8.855], [4.925, 8.612, 6.341], [10.303, 4.384, 9.17], [4.45, 1.598, 8.832], [5.206, 7.167, 7.024], [7.442, 9.162, 11.353], [5.641, 7.363, 8.589], [8.546, 9.056, 5.423], [4.925, 6.571, 12.849], [4.771, 2.083, 7.319], [7.656, 3.997, 5.728], [1.275, 4.41, 9.82], [1.164, 9.407, 5.585], [3.706, 4.853, 7.919], [9.131, 0.048, 5.826], [4.9, 4.991, 9.099], [3.899, 6.18, 6.983], [7.934, 3.639, 10.175], [9.299, 10.493, 7.455], [7.232, 2.642, 11.23], [5.628, 2.907, 11.484], [4.63, 6.467, 11.219], [9.624, 7.906, 7.542], [1.197, 9.86, 10.718], [3.576, 7.328, 13.496], [6.452, 10.418, 11.147], [4.898, 2.473, 14.124], [0.422, 7.996, 5.177], [2.737, 10.199, 10.354], [7.061, 6.548, 10.566], [5.564, 6.311, 9.857], [3.931, 3.467, 7.087], [6.352, 2.299, 7.187], [4.395, 0.877, 6.276], [0.125, 0.099, 5.119], [2.744, 9.601, 5.326], [3.359, 1.683, 12.087], [1.902, 2.087, 11.542], [9.46, 7.758, 5.907], [0.835, 7.272, 13.876], [7.792, 2.586, 6.533], [8.871, 6.288, 5.686], [7.916, 2.7, 12.668], [5.296, 10.001, 10.109], [9.059, 7.28, 12.221], [8.246, 1.367, 5.544], [4.893, 1.964, 12.622], [8.867, 2.793, 7.744], [7.407, 1.122, 10.616], [2.251, 5.004, 8.618], [7.91, 5.144, 8.068], [2.268, 6.579, 14.234], [3.472, 9.816, 8.099], [0.144, 9.532, 9.549], [2.005, 2.566, 18.479], [5.708, 9.574, 19.816], [1.493, 9.557, 23.878], [8.563, 0.772, 18.168], [0.734, 7.787, 18.2], [5.928, 7.677, 18.09], [5.75, 6.064, 20.068], [6.736, 6.059, 23.881], [0.761, 0.828, 18.144], [0.762, 4.38, 18.143], [1.808, 7.806, 22.061], [9.551, 9.562, 23.828], [9.548, 6.066, 23.836], [8.495, 7.758, 18.254], [3.237, 2.598, 20.168], [5.588, 0.809, 23.449], [4.338, 4.316, 21.868], [8.18, 6.062, 22.359], [3.211, 9.543, 20.196], [4.616, 7.826, 19.775], [4.338, 0.809, 21.863], [7.064, 4.311, 22.065], [7.203, 6.08, 18.644], [7.063, 0.81, 22.065], [3.177, 6.082, 20.202], [4.294, 6.069, 23.826], [6.008, 4.452, 18.051], [0.456, 9.579, 19.957], [5.592, 4.31, 23.453], [4.662, 0.853, 19.678], [7.062, 7.811, 22.067], [4.635, 4.327, 19.72], [1.811, 0.809, 22.061], [9.59, 0.81, 21.875], [9.55, 2.56, 23.83], [6.737, 9.561, 23.881], [1.809, 4.313, 22.055], [2.926, 9.558, 22.345], [4.295, 9.562, 23.818], [9.84, 0.829, 19.728], [1.943, 9.582, 18.512], [0.346, 0.808, 23.456], [9.589, 4.313, 21.876], [5.588, 7.81, 23.453], [0.487, 2.583, 19.922], [0.346, 4.309, 23.456], [8.443, 6.056, 20.248], [0.343, 7.808, 23.459], [3.283, 7.798, 18.256], [1.492, 6.055, 23.879], [8.446, 9.555, 20.182], [1.493, 2.562, 23.872], [3.292, 4.421, 18.216], [2.145, 2.745, 16.42], [7.242, 2.627, 18.27], [2.929, 6.06, 22.348], [8.178, 9.561, 22.357], [4.295, 2.561, 23.817], [9.864, 4.309, 19.755], [6.737, 2.56, 23.877], [6.026, 0.887, 18.007], [3.277, 0.818, 18.226], [8.18, 2.56, 22.355], [9.841, 7.839, 19.768], [2.927, 2.562, 22.343], [5.748, 2.612, 19.812], [8.448, 2.588, 20.106], [9.591, 7.807, 21.875], [0.482, 6.061, 20.034], [1.903, 6.094, 18.584], [7.211, 9.583, 18.351], [4.338, 7.809, 21.865], [8.565, 4.441, 18.196], [2.019, 9.412, 16.466], [9.832, 9.452, 16.233], [9.975, 4.551, 13.771], [0.008, 1.106, 15.166], [9.63, 9.276, 13.79], [9.586, 1.06, 13.075], [7.55, 2.83, 16.224], [7.296, 9.422, 16.39], [1.122, 2.86, 12.73], [4.363, 8.297, 16.139], [3.94, 4.216, 15.761], [7.409, 4.353, 14.243], [4.36, 10.163, 15.191], [10.134, 3.261, 16.157], [2.318, 0.794, 15.297], [6.407, 0.815, 15.362]]}, "structure_after_r2SCAN": {"cell_angstrom": [10.5, 10.5, 29.0], "elements": "O O O O Si Si O Si Si Si Si O O Si O O O O Si O O O Si O O O Si Si O Si Si Si Si O O O O Si O O O Si O Si O O O O Si O O O O O O Si Si O Si O O O O O Si O O O O Si O O Hf O O O O O O O O O O O O O O Hf O Hf O Hf O O Hf O O O O O Hf Hf O Hf O O O O O Hf O Hf Hf Hf O Hf O Hf O Hf O O O O O O Hf Hf Hf O Hf O O O Hf Hf Hf O O O O Hf Hf O O O Sr O O O Sr O O O Nd Sr Sr O Sr Nd Sr", "tags": "11100110101111110100100100100100010101110111101110000011010011101010010111211112112221122211221212112121222222211222121212121112221211212112111211111111111111111", "positions_angstrom": [[1.747, 2.842, 9.984], [2.279, 5.218, 13.584], [5.385, 5.48, 13.641], [1.158, 9.436, 7.197], [10.282, 9.322, 8.003], [7.518, 7.654, 11.685], [1.154, 5.056, 11.232], [3.871, 9.848, 6.511], [1.049, 4.488, 12.793], [7.702, 5.45, 6.462], [4.024, 0.077, 9.383], [6.323, 7.675, 12.813], [2.687, 6.708, 15.763], [10.332, 8.143, 12.799], [5.804, 0.587, 12.359], [0.96, 0.748, 11.366], [6.388, 6.367, 6.263], [0.954, 8.547, 11.665], [8.786, 3.986, 8.855], [4.925, 8.612, 6.341], [10.286, 4.466, 9.117], [4.45, 1.598, 8.832], [5.206, 7.167, 7.024], [7.555, 9.2, 11.18], [5.641, 7.363, 8.589], [8.546, 9.056, 5.423], [4.948, 6.723, 12.762], [4.771, 2.083, 7.319], [7.656, 3.997, 5.728], [1.256, 4.39, 9.748], [1.164, 9.407, 5.585], [3.706, 4.853, 7.919], [9.131, 0.048, 5.826], [4.895, 4.997, 9.096], [3.899, 6.18, 6.983], [8.034, 3.688, 10.228], [9.299, 10.493, 7.455], [7.277, 2.673, 11.226], [5.679, 2.98, 11.334], [4.583, 6.578, 11.155], [9.624, 7.906, 7.542], [1.256, 9.774, 10.682], [3.627, 7.466, 13.48], [6.554, 10.463, 11.035], [4.629, 2.556, 13.847], [0.422, 7.996, 5.177], [2.808, 10.01, 10.336], [7.042, 6.537, 10.568], [5.548, 6.325, 9.849], [3.931, 3.467, 7.087], [6.352, 2.299, 7.187], [4.395, 0.877, 6.276], [0.125, 0.099, 5.119], [2.744, 9.601, 5.326], [3.497, 1.613, 11.615], [1.977, 2.04, 11.364], [9.46, 7.758, 5.907], [0.811, 7.353, 13.877], [7.792, 2.586, 6.533], [8.871, 6.288, 5.686], [7.858, 2.734, 12.709], [5.393, 10.014, 10.011], [9.026, 7.239, 12.214], [8.246, 1.367, 5.544], [4.888, 2.002, 12.394], [8.867, 2.793, 7.744], [7.513, 1.185, 10.55], [2.251, 5.004, 8.618], [7.91, 5.144, 8.068], [2.293, 6.723, 14.212], [3.472, 9.816, 8.099], [0.145, 9.563, 9.534], [2.263, 3.145, 18.178], [6.012, 10.134, 19.417], [1.796, 10.154, 23.501], [8.844, 1.522, 17.818], [0.976, 8.34, 17.836], [6.166, 8.257, 17.61], [6.053, 6.673, 19.691], [7.038, 6.656, 23.504], [1.036, 1.395, 17.806], [0.985, 4.894, 17.787], [2.11, 8.404, 21.684], [9.854, 10.159, 23.452], [9.85, 6.663, 23.459], [8.758, 8.316, 17.874], [3.536, 3.146, 19.809], [5.891, 1.406, 23.073], [4.641, 4.913, 21.491], [8.483, 6.66, 21.982], [3.52, 10.152, 19.823], [4.917, 8.408, 19.405], [4.64, 1.406, 21.486], [7.366, 4.908, 21.688], [7.462, 6.665, 18.251], [7.365, 1.408, 21.688], [3.475, 6.638, 19.815], [4.596, 6.666, 23.449], [6.203, 5.066, 17.658], [0.743, 10.137, 19.611], [5.894, 4.908, 23.076], [4.937, 1.404, 19.296], [7.364, 8.408, 21.691], [4.902, 4.927, 19.375], [2.114, 1.406, 21.684], [9.893, 1.408, 21.498], [9.852, 3.158, 23.453], [7.039, 10.158, 23.504], [2.111, 4.91, 21.679], [3.228, 10.156, 21.968], [4.597, 10.159, 23.441], [10.126, 1.414, 19.381], [2.218, 10.138, 18.194], [0.648, 1.406, 23.079], [9.892, 4.91, 21.499], [5.89, 8.407, 23.077], [0.756, 3.159, 19.602], [0.649, 4.907, 23.08], [8.728, 6.647, 19.857], [0.646, 8.405, 23.082], [3.519, 8.354, 17.964], [1.795, 6.653, 23.502], [8.741, 10.172, 19.749], [1.795, 3.16, 23.495], [3.526, 4.934, 17.906], [2.384, 3.238, 16.124], [7.482, 3.21, 17.95], [3.231, 6.658, 21.971], [8.481, 10.158, 21.98], [4.598, 3.158, 23.44], [10.111, 4.889, 19.385], [7.039, 3.157, 23.5], [6.29, 1.442, 17.627], [3.551, 1.365, 17.823], [8.483, 3.157, 21.979], [10.116, 8.39, 19.398], [3.23, 3.159, 21.966], [6.016, 3.192, 19.428], [8.717, 3.206, 19.772], [9.893, 8.405, 21.498], [0.762, 6.623, 19.649], [2.157, 6.617, 18.178], [7.542, 10.199, 17.951], [4.64, 8.406, 21.488], [8.772, 5.002, 17.829], [2.33, 9.8, 16.158], [10.25, 9.563, 15.866], [10.194, 4.499, 13.603], [0.406, 1.242, 14.874], [9.689, 9.401, 13.478], [9.702, 1.213, 13.006], [7.676, 3.361, 15.867], [7.862, 10.102, 16.028], [1.474, 2.893, 12.633], [4.416, 8.617, 15.841], [4.341, 4.499, 15.636], [7.788, 4.791, 13.967], [4.658, 10.49, 14.94], [10.32, 3.253, 16.027], [2.705, 1.258, 15.134], [6.604, 1.274, 15.054]]}, "notes_on_the_results": {"known_limit": "Where our DFT code holds a lanthanide's 4f shell in the core, it uses pslibrary's PAW files with an added f projector. That projector was set by agreement with VASP, so a repeat in VASP isn't wholly independent. "}, "run_times": ["melt and quench of 2 cells with the learned potential PET-MAD, 64 runs (161 atoms): 1,930 to 5,712 s each on 4 vCPUs (AMD EPYC, Intel Xeon).", "r²SCAN relaxation in our DFT code, 128 runs (161 atoms): 146 to 1,354 s each on 16 vCPUs (AMD EPYC, Intel Xeon).", "HSE06 single point in our DFT code, 4 runs (161 atoms): 535 to 1,103 s each on 16 vCPUs (AMD EPYC, Intel Xeon)."]}